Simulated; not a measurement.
{"formula": "YNi2Al3", "space_group": "P6/mmm", "property": "optical response and colour of a metal", "method": {"name": "r²SCAN", "program": "dft", "known_error": "In our tests on 21 metals, its reflectance near 633 nm missed the measured one by 4 percentage points in the median, but by 19 to 28 in copper, TiN and AuAl₂, and in an earlier test by 38 in VN."}, "notes": ["The spectrum is that of independent particles, without local fields or spin–orbit coupling. The free electrons' damping isn't calculated, but taken as 0.1 eV. The transitions between bands are smeared by 0.1 eV, and their lifetimes, which would smooth peaks and dips, are left out.", "A reflectance is a flat surface's at normal incidence, and the colour is that of its mirror reflection in daylight. They and ε are means over polarisations. The film is free-standing and has that mean ε, and the sunlight is AM1.5G. The sphere is far smaller than the wavelength, and a value for a range is a mean over photon energy. The dip is the lowest clear local minimum from 390 to 750 nm, and its place is only rough.", "The lowest plasmon is taken as the first energy at which ε₁ rises through zero with an ε₂ under 2, or under 5 if that zero is sharp. The strongest peak of energy loss can lie far higher. Over 8 eV ε₁ often grazes zero, so the plasmon can be many eV wide, and another zero could have counted. Its energy hasn't been tested against measurement.", "The remaining notes are on the crystal's structure and ground state.", "A crystal with this formula and space group has been made, but this one began from another, predicted structure, and needn't have the same arrangement of atoms."], "caution": "The crystal's structure or ground state is in some doubt; see the notes after the results.", "structure": {"cell": {"a": 5.232, "c": 3.968}, "sites": [["Y", "1a", 0, 0, 0], ["Ni", "2c", "1/3", "2/3", 0], ["Al", "3g", 0.5, 0, 0.5]], "relaxed_in": "r²SCAN", "starting_structure": "a calculated one from the Alexandria database"}, "values": {"unscreened_plasma_energy_of_free_electrons_eV": 4.72, "least_unscreened_plasma_energy_over_polarisations_eV": 4.43, "polarisation_of_plasmon_and_onset": "along c", "lowest_plasmon_eV": 15.68, "interband_onset_eV": null, "reflectance_percent": {"450 nm": 48, "550 nm": 44, "633 nm": 45, "650 nm": 45}, "permittivity_at_633_nm": {"ε1": 3.2, "ε2": 14}, "dip_in_reflectance": {"wavelength_nm": 550, "reflectance_percent": 44}, "interband_ε2": {"0.5 eV": 76, "0.75 eV": 24, "1 eV": 13, "1.25 eV": 11, "1.5 eV": 12, "2 eV": 14, "3 eV": 16, "5 eV": 9.8}, "colour_CIELAB": {"L*": 73, "a*": 1, "b*": -3, "C*": 3}, "sunlight_absorbed_by_an_opaque_piece_percent": 44, "daylight_through_a_10_nm_film_percent": 30, "width_of_hyperbolic_range_eV": 0.0, "absorption_of_a_small_sphere_in_water_um2_per_um3": {"400 to 700 nm": 15, "700 to 1350 nm": 9.1}, "mean_interband_ε2_from_800_to_2500_nm": 21}, "ground_state": {"method": "r²SCAN", "program": "dft", "energy_above_hull_meV_per_atom": 25, "magnetic_order": "none"}, "notes_on_the_results": {"notes": ["The free electrons' plasma energy is 4.72 eV (4.4 across c and 5.3 along c). The plasmon is given for light polarised along c, where the crystal conducts best. That polarisation's ε₁ first rises through zero at 1.34 eV, but with an ε₂ of 12 that is too damped to count as a plasmon. The lowest zero that is sharp, or has little loss, is the plasmon at 15.68 eV.", "Up to 8 eV, the mean ε₂ of the transitions between bands has a local peak of 17 at 2.8 eV. For light polarised along c, the ε₂ of the transitions between bands is already over 1 at 0.3 eV, the lowest energy that is looked at, so no onset is given. A clear window, in which it stays under 1 just above the plasmon, is looked for only where the plasmon lies under 5 eV.", "At 633 nm, depending on the polarisation, it reflects 43% across c and 49% along c, a contrast of 6 points.", "The absorption of a small sphere of it in water has no strong, clear peak between 0.5 and 5 eV, but rises to 54 μm² per μm³ by 5 eV. The sphere's plasmon needs ε₁ near −3.5 and a small ε₂.", "From 3.42 eV to 4.26 eV, ε₁ is negative for one polarisation and positive for another, and that is the widest of several such stretches. But to count as hyperbolic it has to be larger in size than ε₂ in both, and no such range is 0.05 eV wide. Within that stretch it comes nearest at 3.88 eV, where ε is −0.89 + 11i across c and 1.8 + 12i along c.", "The remaining notes are on the crystal's structure and ground state.", "The crystal lies 25 meV per atom above another structure of this formula, one from the Materials Project in space group P6/mmm too but with its atoms arranged differently."]}, "run_times": {"this_property": ["r²SCAN single point with independent-particle optics (6 atoms, 891 k-points, 74 bands, k·p interpolation between the k-points): 38 s on 4 vCPUs (AMD EPYC)."]}}